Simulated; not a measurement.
{"material": "amorphous In₅₈Sn₃₃Ga₉ oxide", "family": "amorphous oxide semiconductors", "design": {"base": "In", "second": "Ga", "second_percent": 9, "third": "Sn", "third_percent": 33, "fourth": null, "fourth_percent": 0}, "nominal_atomic_percent": {"Ga": 3.38, "In": 21.76, "O": 62.48, "Sn": 12.38}, "method": "One cell of this glass, which learned potentials quenched from the melt and DFT then relaxed. One cell's values scatter about the glass's. Springs kept the hot anions from pairing. So fast a quench leaves more disorder than a real glass has, and the composition may really crystallise or unmix. VASP then calculated the cells in r²SCAN+rVV10 at one k-point, without spin. A cell counts as relaxed if no force is over 0.15 eV/Å. A learned potential proposes how the ions follow a strain or a field, and directions in which it slides are pinned. That can leave one cell's modulus a fifth too high. The moduli are Voigt's averages, an upper bound. Neighbours are counted within 1.32 times the cation's usual distance to its three nearest anions, and their means are over the cations. The mean bond length averages each kind of bond's median. The formation energy is from the elements' crystals and molecules, whose runs had their own cutoff and k-meshes, with no correction. The electrons' responses are plain r²SCAN's. ε∞ is from our DFT code, by perturbation theory on a 3×3×3 mesh, with the cells as VASP had relaxed them. The ions' part of κ is VASP's, with Born charges from a finite field at one k-point. The spectrum is VASP's, of independent electrons on a 3×3×3 mesh, with the empty bands raised by HSE06's shift. Tauc's line is fitted where α is 30,000 to 200,000 per cm, and no gap is given where it ends well below the cells' lowest transitions. The index is at 633 nm, from our DFT code's ε∞, with that spectrum's dispersion.", "check_against_measurements": {"summary": "Against measurements on dense films and bulk glasses of oxides and oxynitrides, this method's mean error, and its root-mean-square error in a change, were: density 1% low and 5% (45 cases); Young's modulus 18% low and 21% (29 cases); index 1% high and 3% (34 cases); dielectric constant κ 3% low and 37% (76 cases); Tauc gap 13% low and 23% (31 cases, and 1 with no value). Over amorphous materials of all sorts, they were 1% high and 2% for 50 bond lengths, and 1% high and 13% for 53 coordination numbers. No formation energy or thermal conductivity was compared. Those cases had ε∞ from VASP's finite field at one k-point, so the index and κ with our DFT code's ε∞ haven't been compared with measurements.", "properties": {"density": {"bar": "met", "least_change_taken_as_resolved": "12%"}, "Young's modulus": {"bar": "missed, with an error in a change of 21% (23% among films), against a bar of 11% and 64% for predicting no change", "least_change_taken_as_resolved": "26%"}, "refractive index": {"bar": "missed, with an error in a change of 4.1% among films, against a bar of 3.5% and 19% for predicting no change", "least_change_taken_as_resolved": "7%"}, "dielectric constant κ": {"bar": "missed, with an error in a change of 37% (45% among films), against a bar of 15% and 90% for predicting no change", "least_change_taken_as_resolved": "57%"}, "mean bond length": {"bar": "missed, with an error in a change of 2.7% among films, against a bar of 2% and 22% for predicting no change", "least_change_taken_as_resolved": "4%"}, "mean coordination number": {"bar": "missed, with an error in a change of 13% (15% among films), against a bar of 10% and 69% for predicting no change", "least_change_taken_as_resolved": "17%"}}}, "atoms_in_the_cell": {"Ga": 3, "In": 21, "O": 60, "Sn": 12}, "density_g_per_cm3": 6.687, "youngs_modulus_gpa": 130.058, "mean_coordination": 5.694, "mean_bond_length_angstrom": 2.111, "formation_energy_ev_per_atom": -1.816, "static_dielectric_constant": 18.579, "refractive_index": 2.138, "bulk_modulus_gpa": 124.284, "shear_modulus_gpa": 49.057, "electronic_dielectric_constant": 4.319, "hse06_gap_between_levels_at_gamma_ev": 2.231, "failures": [], "structure_from_the_learned_potential": {"cubic_cell_side_angstrom": 10.758, "positions_angstrom": {"Ga": [[1.641, 3.758, 7.503], [7.295, 9.658, 1.744], [9.747, 10.563, 4.012]], "In": [[6.73, 1.276, 4.274], [0.054, 5.436, 2.959], [9.564, 2.99, 5.273], [2.126, 10.39, 3.21], [9.275, 6.865, 0.311], [5.725, 9.831, 9.041], [10.209, 3.518, 9.282], [4.89, 1.077, 1.572], [7.181, 5.102, 8.974], [3.808, 5.36, 2.563], [1.142, 8.701, 8.258], [1.946, 5.793, 10.459], [2.605, 1.064, 9.033], [9.446, 5.899, 7.076], [7.968, 7.029, 3.842], [2.137, 2.738, 1.317], [5.877, 4.492, 5.774], [2.901, 6.381, 5.453], [6.763, 1.809, 7.411], [8.852, 9.361, 8.257], [7.178, 4.217, 2.39]], "O": [[10.595, 10.314, 7.885], [9.504, 0.882, 5.599], [6.316, 8.016, 2.052], [5.608, 5.233, 1.541], [5.164, 5.583, 9.541], [0.721, 9.986, 4.821], [8.502, 0.842, 3.059], [4.094, 1.875, 5.656], [2.142, 4.447, 5.91], [8.746, 5.944, 2.2], [5.855, 3.644, 7.87], [1.264, 8.948, 1.7], [4.639, 8.967, 7.272], [2.241, 7.635, 9.597], [1.985, 4.19, 2.92], [7.53, 0.307, 8.74], [9.272, 8.777, 4.207], [1.052, 2.096, 5.107], [0.21, 0.467, 2.39], [9.413, 0.757, 0.19], [4.772, 8.633, 10.378], [0.255, 2.947, 0.508], [2.985, 1.609, 2.937], [10.092, 8.545, 9.86], [3.145, 3.032, 8.405], [5.955, 2.446, 2.772], [3.485, 6.879, 1.041], [4.292, 4.31, 4.33], [6.143, 10.383, 3.071], [3.683, 9.83, 4.629], [8.209, 2.902, 8.957], [0.812, 2.095, 8.069], [6.459, 8.142, 4.885], [1.302, 6.832, 3.946], [4.671, 6.102, 6.539], [4.717, 0.738, 8.314], [3.813, 9.788, 1.949], [7.064, 8.421, 8.198], [1.066, 4.859, 8.847], [4.032, 7.053, 3.798], [2.344, 10.65, 7.223], [1.678, 7.719, 6.477], [7.322, 6.768, 10.398], [3.323, 1.442, 0.204], [9.818, 3.503, 3.293], [9.923, 7.908, 7.07], [6.282, 0.27, 6.037], [1.633, 10.183, 10.112], [7.014, 5.201, 4.187], [9.237, 5.467, 9.223], [6.523, 0.021, 0.453], [7.302, 5.935, 6.985], [0.35, 6.044, 0.95], [8.211, 3.014, 1.002], [5.782, 2.504, 10.573], [10.161, 3.977, 6.95], [3.229, 4.252, 0.342], [9.684, 6.19, 4.936], [7.409, 2.841, 5.627], [8.941, 8.956, 1.43]], "Sn": [[0.119, 7.925, 5.164], [10.587, 9.883, 0.603], [9.746, 2.049, 1.855], [2.818, 2.965, 4.574], [4.238, 10.757, 6.359], [0.613, 0.696, 6.473], [7.589, 1.599, 10.393], [5.511, 6.878, 0.403], [2.863, 8.777, 0.417], [4.541, 3.677, 9.591], [5.981, 7.569, 6.74], [4.987, 8.75, 3.507]]}}, "structure_relaxed_by_dft": {"cubic_cell_side_angstrom": 10.752, "positions_angstrom": {"Ga": [[1.612, 3.766, 7.488], [7.305, 9.664, 1.762], [9.748, 10.551, 4.0]], "In": [[6.749, 1.282, 4.273], [0.056, 5.427, 2.941], [9.572, 3.009, 5.264], [2.128, 10.389, 3.223], [9.279, 6.84, 0.298], [5.716, 9.833, 9.049], [10.2, 3.516, 9.295], [4.89, 1.07, 1.58], [7.163, 5.108, 8.957], [3.793, 5.364, 2.558], [1.155, 8.714, 8.247], [1.965, 5.792, 10.443], [2.598, 1.069, 9.035], [9.449, 5.899, 7.072], [7.957, 7.022, 3.821], [2.143, 2.733, 1.32], [5.872, 4.492, 5.756], [2.897, 6.389, 5.448], [6.795, 1.823, 7.407], [8.837, 9.344, 8.257], [7.175, 4.214, 2.373]], "O": [[10.572, 10.314, 7.891], [9.489, 0.89, 5.588], [6.319, 8.01, 2.062], [5.599, 5.23, 1.54], [5.138, 5.595, 9.532], [0.719, 9.975, 4.83], [8.495, 0.828, 3.031], [4.065, 1.882, 5.675], [2.152, 4.452, 5.901], [8.745, 5.929, 2.185], [5.849, 3.645, 7.861], [1.26, 8.938, 1.703], [4.632, 8.964, 7.275], [2.237, 7.644, 9.593], [1.971, 4.186, 2.917], [7.526, 0.297, 8.735], [9.258, 8.763, 4.192], [1.048, 2.098, 5.115], [0.224, 0.472, 2.396], [9.41, 0.747, 0.186], [4.77, 8.636, 10.388], [0.265, 2.925, 0.5], [2.992, 1.609, 2.945], [10.086, 8.525, 9.846], [3.124, 3.041, 8.405], [5.978, 2.437, 2.755], [3.477, 6.879, 1.046], [4.3, 4.292, 4.306], [6.139, 10.383, 3.087], [3.682, 9.83, 4.639], [8.214, 2.88, 8.929], [0.796, 2.089, 8.075], [6.453, 8.136, 4.893], [1.301, 6.832, 3.934], [4.662, 6.096, 6.537], [4.701, 0.744, 8.326], [3.809, 9.786, 1.958], [7.049, 8.4, 8.217], [1.056, 4.868, 8.848], [4.025, 7.057, 3.795], [2.329, 10.636, 7.225], [1.657, 7.692, 6.487], [7.32, 6.749, 10.398], [3.329, 1.435, 0.21], [9.823, 3.488, 3.277], [9.888, 7.916, 7.043], [6.274, 0.29, 6.04], [1.63, 10.188, 10.122], [7.01, 5.199, 4.174], [9.225, 5.452, 9.215], [6.523, 0.025, 0.459], [7.303, 5.934, 6.973], [0.36, 6.024, 0.936], [8.224, 3.018, 0.977], [5.79, 2.521, 10.572], [10.188, 3.984, 6.942], [3.233, 4.241, 0.344], [9.684, 6.163, 4.922], [7.421, 2.851, 5.619], [8.948, 8.944, 1.431]], "Sn": [[0.112, 7.912, 5.155], [10.583, 9.868, 0.595], [9.747, 2.042, 1.846], [2.812, 2.969, 4.569], [4.234, 0.01, 6.37], [0.598, 0.698, 6.479], [7.588, 1.595, 10.382], [5.51, 6.877, 0.406], [2.861, 8.774, 0.427], [4.537, 3.674, 9.578], [5.973, 7.564, 6.748], [4.989, 8.748, 3.516]]}}, "run_times": ["r²SCAN response to a field in our DFT code, 4 runs (96 to 101 atoms): 27 to 31 s each on one H100."]}